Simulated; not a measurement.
{"formula": "TiBe12", "space_group": "I4/mmm", "property": "the elastic constants, and the bulk, shear and Young's moduli", "method": {"name": "small strains, starting from the crystal as relaxed in LAK", "program": "VASP 6.6.1", "run_in": "LAK", "as_run": ["VASP strained the relaxed crystal, in LAK."], "in_general": "The cell is strained slightly along each independent direction, its atoms are relaxed, and the elastic constants are read from the stresses, in the ground state's own method and magnetic order. The moduli are Hill's means for a dense polycrystal at 0 K. They say how a perfect crystal gives at first, and nothing of when it yields or breaks. Our DFT code, VASP or ABINIT gives the forces and stresses, and our own scripts fit the constants to them. Outside our DFT code they also relax the atoms, and they correct VASP's stress for its cutoff."}, "notes": ["VASP strained the relaxed crystal, in LAK."], "structure": {"cell": {"a": 7.333, "c": 4.167}, "sites": [["Ti", "2a", 0, 0, 0], ["Be", "8f", 0.25, 0.25, 0.25], ["Be", "8i", 0.3514, 0, 0], ["Be", "8j", 0.2828, 0.5, 0]], "relaxed_in": "LAK", "starting_structure": "a calculated one from the Materials Project"}, "values": {"bulk_modulus_in_GPa": 130, "shear_modulus_in_GPa": 146, "Young's_modulus_in_GPa": 319}, "notes_on_the_results": {"notes": ["Elastic constants in GPa (atoms relaxed under strains of about 2%, x along a and y in the plane of a and b): C₁₁ = 376, C₁₂ = −6.3, C₁₃ = 30.7, C₃₃ = 310, C₄₄ = 139, C₆₆ = 125.", "A polycrystal, by Hill's mean: bulk modulus 130 GPa, shear modulus 146 GPa, Young's modulus 319 GPa, Poisson's ratio 0.09."]}, "run_times": {"this_calculation": ["The learned potential PET-OMat, finite-difference Hessian to precondition DFT's relaxation, 4 runs (13 atoms): 9 to 10 s each on 4 vCPUs (AMD EPYC), summing to 39 s.", "VASP, LAK relaxation in a fixed cell for the elastic constants, 4 runs (13 atoms, 14×14×14 k-mesh): from 5.8 min to 12 min (both of those: 3 steps) on 32 vCPUs (AMD EPYC), summing to 34 min.", "Together these used 18 vCPU-hours."]}}